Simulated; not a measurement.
{"formula": "Fr3Cu2Br7", "space_group": "I4/mmm", "property": "relaxed structure and formation energy", "method": {"name": "r²SCAN+rVV10", "program": "dft", "known_error": "On compounds with a large volume per atom in our tests, it missed measured formation enthalpies by 0.06 eV per atom and volumes by 1.7% on average."}, "notes": ["A learned potential took the relaxation's first steps, and DFT finished it. No distortion of lower symmetry was looked for, except any that an order of spins or orbitals brings, so the crystal may be unstable against one.", "The values with spin–orbit coupling rest on a further run, with no atom moved. All the others leave it out.", "The hull is built from a list of measured and predicted phases of these elements, in the same method. Most of those were relaxed by a learned potential and then loosely by DFT, which in a few left the potential's cell as it was.", "The states at the Fermi level are averaged over about 0.1 eV.", "A label such as Fr1 counts that element's sites, in the structure's order.", "The formation energy is relative to bcc Fr (a calculated form, as the solid has never been made), fcc Cu and solid Br₂.", "Our list of phases has no other structure of this formula, so none was compared.", "Nearly all the compounds of Fr from which the hull is built are copies of like elements' compounds, so a missing competing phase is likelier than usual.", "r²SCAN binds monovalent Cu in halides too weakly against divalent Cu and the metal, by 0.3 to 0.5 eV for each Cu atom in our tests against measurement. So it makes the real CuCl, CuBr and CuI unstable, and halides with less Cu too stable.", "Francium has no stable isotope, so this crystal is radioactive."], "caution": "Some of these results are doubtful; see the notes after them.", "structure": {"cell": {"a": 5.269, "c": 27.714}, "sites": [["Fr", "2a", 0, 0, 0], ["Fr", "4e", 0, 0, 0.1832], ["Cu", "4e", 0, 0, 0.4075], ["Br", "2b", 0, 0, 0.5], ["Br", "4e", 0, 0, 0.3166], ["Br", "8g", 0, 0.5, 0.0914]], "relaxed_in": "r²SCAN+rVV10", "before_relaxation": {"source": "a guess, made by putting other elements into another crystal's structure, with its cell estimated from like compounds, by learned potentials and a fit to DFT's volumes", "space_group": "I4/mmm", "cell": {"a": 5.34, "c": 28.009}, "sites": [["Fr", "2a", 0, 0, 0], ["Fr", "4e", 0, 0, 0.1809], ["Cu", "4e", 0, 0, 0.4065], ["Br", "2b", 0, 0, 0.5], ["Br", "4e", 0, 0, 0.3149], ["Br", "8g", 0, 0.5, 0.0909]]}}, "values": {"formation_energy_eV_per_atom": -1.208, "energy_above_hull_meV_per_atom": 32, "band_gap_eV": 0.0, "states_at_fermi_level_per_eV_per_atom": 0.24, "unenhanced_sommerfeld_coefficient_mJ_per_K2_per_mol_of_atoms": 0.57, "density_g_per_cm3": 5.85, "volume_Å3_per_atom": 32.06, "magnetic_order": "none", "formation_energy_with_spin_orbit_eV_per_atom": -1.207, "band_gap_with_spin_orbit_eV": 0.0, "states_at_fermi_level_with_spin_orbit_per_eV_per_atom": 0.25, "dimensions_of_bonding": 3, "is_polar": false, "nearest_neighbours_Å": {"Cu–Br": 2.52, "Fr–Br": 3.65}, "neighbours": {"Fr1": "12 Br (8 at 3.65 and 4 at 3.73 Å) [FrBr₁₂ cuboctahedron]", "Fr2": "9 Br (4 at 3.66, 1 at 3.70 and 4 at 3.73 Å)", "Cu": "6 Br (1 at 2.52, 1 at 2.56 and 4 at 2.63 Å) [CuBr₆ octahedron]", "Br1": "2 Cu at 2.56 Å (180° apart) and 4 Fr at 3.73 Å", "Br2": "1 Cu at 2.52 Å and 5 Fr (1 at 3.70 and 4 at 3.73 Å)", "Br3": "2 Cu at 2.63 Å (179° apart) and 4 Fr (2 at 3.65 and 2 at 3.66 Å)"}, "lowest_mixture_of_other_formulas": [{"formula": "FrCuBr3", "space_group": "I4/mmm", "share_of_atoms": 0.833, "formation_energy_eV_per_atom": -1.089, "structure_is_by_analogy": true}, {"formula": "FrBr", "space_group": "Pm-3m", "share_of_atoms": 0.167, "formation_energy_eV_per_atom": -1.992, "structure_is_by_analogy": true}], "energy_above_that_mixture_meV_per_atom": 32}, "notes_on_the_results": {"notes": ["Through its 6 Br, Cu shares corners with 5 Cu (Cu–Br–Cu 179 to 180°). That count leaves out Fr.", "The relaxed crystal is itself among the listed phases, one built by analogy with a form of Cs₃Cu₂Br₇.", "No lower state came from starting with parallel or opposed spins.", "Its electrons could fill whole bands, but these overlap the next by at least 1.30 eV.", "By the formula's charges, there are holes on its Cu or its anions, which r²SCAN+rVV10 may spread too far. So the real crystal may have moments or a gap, as most other salts with such holes do in our calculations."]}, "run_times": {"relaxation_and_ground_state": ["The learned potential PET-MAD, first guess at the structure, which DFT may not use (12 atoms): 15 s on 4 vCPUs (Intel Xeon).", "r²SCAN+rVV10 single point, 8 runs (12 atoms): from 35 s (72 k-points, light settings) to 5.5 min (64 k-points, spin-polarised, light settings) on 4 vCPUs (Intel Xeon), summing to 20 min.", "r²SCAN+rVV10 single point, 9 runs: from 29 s (12 atoms, 256 k-points) to 1.7 min (24 atoms, 32 k-points, spin-polarised, light settings) on 16 vCPUs, summing to 9.8 min.", "r²SCAN+rVV10 relaxation (12 atoms, 100 k-points, 6 steps): 77 s on 16 vCPUs (Intel Xeon).", "r²SCAN+rVV10 single point with band energies (12 atoms, 128 k-points, bands at 91 k-points): 13 s on 16 vCPUs (AMD EPYC).", "r²SCAN+rVV10 single point with density of states (12 atoms, 64 k-points, 512-point k-mesh for the density of states): 12 s on 16 vCPUs (AMD EPYC).", "r²SCAN+rVV10+SOC single point with density of states (12 atoms, 64 k-points, 512-point k-mesh for the density of states): 84 s on 16 vCPUs (AMD EPYC).", "Together these used 4.8 vCPU-hours."]}}